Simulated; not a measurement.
{"property": "hyperfine couplings of a paramagnetic defect, as ESR and ENDOR would see them", "host": "hafnon, HfSiO₄", "formula": "HfSiO4", "defect": "F on a site of O next to Si on a site of Hf", "symbol": "F_O–Si_Hf", "charge": 0, "spin_S": "1/2", "method": "Every coupling is calculated by DFT, and not measured, in the plane-wave PAW program VASP 6.6.1 (a patched build), with the tensors as in Szász, Hornos, Marsman and Gali (Phys. Rev. B 88, 075202). Each is under its method's name: the screened hybrid HSE06; DD-PBE0, an unscreened hybrid with a share of 1/ε∞ = 0.269 of exact exchange (with ε∞ from r²SCAN in our DFT code); the meta-GGA r²SCAN; or the GGA PBEsol. With less exact exchange a trapped carrier tends to spread further. The cell has 180 sites, on r²SCAN's lattice from our DFT code, with the Γ point alone, a cutoff of 400 eV and the PAW files F, Hf_sv, O and Si_GW. The starting structure and the spin came from an earlier search over sites, shapes and spins, in r²SCAN and HSE06 in our DFT code. HSE06 relaxed it at that spin, aiming at forces under 0.05 eV/Å. Each method was then made self-consistent at that one structure and spin, from HSE06's orbitals. The contact term includes VASP's perturbative term for the core's polarisation at F and O, which VASP finds with a GGA's potential in every method. It leaves out the frozen core's polarisation at Hf and Si. No quadrupole coupling is given for Hf, as the field gradient there depends too much on the PAW file or on spin–orbit coupling. The calculation is scalar-relativistic, with no spin–orbit coupling, and so has no g shift and no orbital term. It has no vibrations either. Nuclear spins, moments and abundances are from EasySpin's table, after Stone (IAEA INDC(NDS)-0658 and 0650).", "lab_check": "For nuclei other than transition-metal guests' own, the method passed its check against 73 measured couplings of 45 centres: HSE06's median error in a coupling's size was 7%, with 65 within 30%. DD-PBE0's was 7%, r²SCAN's 10% and PBEsol's 19%. HSE06's median error in 16 measured quadrupole couplings' sizes was 8%, and 58 of 71 centres had the point group of their source's model. Signs weren't checked, and many of the measured values were read from abstracts or from others' tables. Another 8 measured centres have no finished calculation.", "known_error": "In tests in HSE06 on a few centres, the largest coupling of the atom with the most spin changed by up to 7% in a cell twice as large (5 centres, in SiC, AlN, Si₃N₄ and HfO₂), by up to 3% with a higher cutoff and finer grids (9 centres), and by under 1% when relaxed further (10). In the first two of those tests, weaker couplings changed by up to 11% and 6%. All of those were at the Γ point. For five more centres in smaller cells of InGaZnO₄, In₂O₃ and ZnO, three of them at a mean-value point, the higher cutoff and finer grids changed none by over 4%. In narrower gaps the spin reaches further, and the errors are larger: for Se⁺ in Si, in PBEsol, 512 sites on a mesh changed the nearest Si's coupling by about 20%, and a weaker one by over a factor of two. Each PAW file was tested on a few small radicals or free ions, against all-electron X2C in PySCF in the same functional, with the coupling's operator by our own code. Each isotope below has VASP's error in a for the worst test with s-like spin, and for the worst with pure p or d spin, whose a comes from polarisation alone, where there was such a test. Those errors are percentages of the all-electron HSE06 value, and a positive one lies on the side away from zero. With p or d spin, much of r²SCAN's and PBEsol's difference from HSE06 in a is this error in the core's treatment, so b and the atoms' spins compare the functionals more fairly. The field gradients weren't tested in that way. Quadrupole couplings of B, Zn, Ga, Ge and In may be somewhat off. Searching 61 defects again, with three times the random moves, found a lower state at 7 of their 183 stable charges (4%).", "definitions": "Couplings are for H = S·A·I, with the state's whole spin S, and include the sign of the isotope's magnetic moment. The isotropic part a is the contact term. The axial part b is half of the dipolar principal value of largest size, so an axial tensor has a + 2b along its axis and a − b across it. At g = 2, 28.0 MHz splits a line by 1 mT. Vzz is the electric field gradient's principal value of largest size, and η is |Vxx − Vyy|/|Vzz|. In the methods other than HSE06, b and Vzz are from the principal values whose axes lie nearest to HSE06's. An atom's spin is the net spin, in electrons, of all the space that is nearer to it than to any other atom, so a vacancy's is shared among its neighbours. The parts by angular momentum are those within its PAW sphere, which misses much of a diffuse orbital and can take in some of a neighbour's. Places are in Å from the defect's middle. They and the axes are in the Cartesian frame of the primitive cell below. A small v is a vacancy.", "structure_in_HSE06": {"in_words": "One Si lies 0.63 Å from an 8-fold site of Hf, with 3 O at 1.70 to 1.75 Å. One F lies on a 3-fold site of O, with 1 Si at 1.62 Å and 1 Hf at 2.43 Å. Those two atoms are 2.78 Å apart.", "atoms_as_element_x_y_z_spin": ["Si -1.32 0.16 -0.40 0.62", "F 1.32 -0.16 0.40 0.04", "Si 2.59 -0.16 1.41 0.00", "O -2.90 -0.04 0.20 0.04", "O -1.00 1.85 -0.58 0.05", "O -1.97 -0.08 -2.01 0.03", "O 3.69 -0.16 0.25 0.00", "Hf 2.51 -0.16 -1.72 0.00", "O -0.90 -2.25 -0.53 0.06", "O -0.87 1.12 1.85 0.04", "O 0.52 -0.11 -2.16 0.03", "O 2.51 1.07 2.44 0.00", "O 2.50 -1.38 2.45 0.00", "Si -0.74 -0.15 -3.13 0.00", "O 2.46 -2.20 -1.22 0.00", "O 2.46 1.89 -1.21 0.00", "O -0.84 -1.48 1.97 0.02"]}, "spin_on_all_atoms_by_element": {"HSE06": {"F": 0.04, "Hf": 0.01, "O": 0.31, "Si": 0.64}, "DD-PBE0": {"F": 0.04, "Hf": 0.0, "O": 0.31, "Si": 0.64}, "r²SCAN": {"F": 0.04, "Hf": 0.01, "O": 0.31, "Si": 0.65}, "PBEsol": {"F": 0.04, "Hf": 0.01, "O": 0.34, "Si": 0.61}}, "isotopes": {"²⁹Si": {"I": "1/2", "γ/2π_MHz/T": -8.465, "natural_abundance_percent": 4.6832, "tests_on_radicals": {"with s-like spin": {"all_electron_a_in_HSE06_MHz": -416, "VASP's_error_percent": {"HSE06": 1, "r²SCAN": -5, "PBEsol": 2}}, "with pure p spin": {"all_electron_a_in_HSE06_MHz": -145, "VASP's_error_percent": {"HSE06": 3, "r²SCAN": -15, "PBEsol": 8}}, "VASP's_error_in_b_in_HSE06_percent": -1}}, "¹⁹F": {"I": "1/2", "γ/2π_MHz/T": 40.078, "natural_abundance_percent": 100.0, "tests_on_radicals": {"with s-like spin": {"all_electron_a_in_HSE06_MHz": 999, "VASP's_error_percent": {"HSE06": -1, "r²SCAN": 7, "PBEsol": 0}}, "with pure p spin": {"all_electron_a_in_HSE06_MHz": 153, "VASP's_error_percent": {"HSE06": 32, "r²SCAN": 205, "PBEsol": 59}}, "VASP's_error_in_b_in_HSE06_percent": 1}}, "¹⁷O": {"I": "5/2", "γ/2π_MHz/T": -5.774, "Q_barn": -0.0256, "natural_abundance_percent": 0.038, "tests_on_radicals": {"with s-like spin": {"all_electron_a_in_HSE06_MHz": -275, "VASP's_error_percent": {"HSE06": 3, "r²SCAN": 15, "PBEsol": 6}}, "with pure p spin": {"all_electron_a_in_HSE06_MHz": -58.8, "VASP's_error_percent": {"HSE06": 5, "r²SCAN": 69, "PBEsol": 19}}, "VASP's_error_in_b_in_HSE06_percent": 2}}, "¹⁷⁷Hf": {"I": "7/2", "γ/2π_MHz/T": 1.728, "Q_barn": 3.37, "natural_abundance_percent": 18.6, "tests_on_radicals": {"with pure d spin": "none", "with s-like spin": {"all_electron_a_in_HSE06_MHz": 511, "VASP's_error_percent": {"HSE06": 10, "r²SCAN": 10, "PBEsol": 12}}, "VASP's_error_in_b_in_HSE06_percent": -7}}}, "about_the_shells": "No symmetry was imposed on the runs. The approximate point group has those of the crystal's operations that keep the nearby atoms within 0.07 Å (0.2 Å in a flexible network, if its bonds match), and the main spins and their couplings within 15%, in HSE06 or on a mesh if one was run. Spins and tensors are averaged over it, since the supercell and its k-point often have less symmetry than the defect. Where they split like nuclei by more than that, the group found is too low. A shell is the nuclei of one element that lie about as far from the defect's middle and whose principal values match within about 5% of the largest, by symmetry or by chance. Its values are their mean, and its place, neighbours and axis are those of one of them. Only the defect's own atoms, those with the most spin and the most strongly coupled are given, and none that lies nearly as close to the defect's image in the next cell. The values are for one frozen structure, whose spin can be gathered on fewer atoms than ESR finds. A real centre that hops or tunnels between like distortions shows their average, and one on another of the host's sites may differ.", "approximate_point_group": "C1", "shells": [{"nucleus": "²⁹Si", "count": 1, "role": "the defect's own and the one with the most spin in HSE06", "place_Å": "-1.32 0.16 -0.40", "neighbours": "3 O at 1.70 to 1.75 Å", "spin_on_each_atom": {"HSE06": 0.624, "DD-PBE0": 0.626, "r²SCAN": 0.63, "PBEsol": 0.589}, "spin_in_its_sphere_in_HSE06": {"s": 0.248, "p": 0.159, "d": 0.005}, "isotropic_a_MHz": {"HSE06": -2367, "DD-PBE0": -2380, "r²SCAN": -2347, "PBEsol": -2252}, "axial_b_MHz": {"HSE06": -54.3, "DD-PBE0": -54.7, "r²SCAN": -54.4, "PBEsol": -48.7}, "principal_values_in_HSE06_MHz": [-2476, -2314, -2312], "axis_of_b_in_HSE06": "0.78 -0.47 0.40"}, {"nucleus": "¹⁹F", "count": 1, "role": "the defect's own", "place_Å": "1.32 -0.16 0.40", "from_the_nearest_atom_with_the_most_spin_Å": 2.78, "neighbours": "1 Si at 1.62 Å and 1 Hf at 2.43 Å", "spin_on_each_atom": {"HSE06": 0.04, "DD-PBE0": 0.04, "r²SCAN": 0.04, "PBEsol": 0.039}, "spin_in_its_sphere_in_HSE06": {"s": 0.002, "p": 0.007}, "isotropic_a_MHz": {"HSE06": 243, "DD-PBE0": 243, "r²SCAN": 268, "PBEsol": 241}, "core's_part_of_a_in_HSE06_MHz": -7.83, "axial_b_MHz": {"HSE06": 20.3, "DD-PBE0": 20.4, "r²SCAN": 22.2, "PBEsol": 19.6}, "principal_values_in_HSE06_MHz": [284, 224, 222], "axis_of_b_in_HSE06": "0.99 -0.05 0.12"}, {"nucleus": "¹⁷O", "count": 1, "place_Å": "-0.90 -2.25 -0.53", "from_the_nearest_atom_with_the_most_spin_Å": 2.45, "neighbours": "1 Si at 1.60 Å and 1 Hf at 2.15 Å", "spin_on_each_atom": {"HSE06": 0.064, "DD-PBE0": 0.064, "r²SCAN": 0.064, "PBEsol": 0.069}, "spin_in_its_sphere_in_HSE06": {"s": 0.01, "p": 0.039}, "isotropic_a_MHz": {"HSE06": -87.9, "DD-PBE0": -88.2, "r²SCAN": -93.9, "PBEsol": -84.8}, "core's_part_of_a_in_HSE06_MHz": 5.04, "axial_b_MHz": {"HSE06": -7.86, "DD-PBE0": -7.86, "r²SCAN": -7.95, "PBEsol": -8.1}, "principal_values_in_HSE06_MHz": [-104, -80.1, -79.9], "axis_of_b_in_HSE06": "0.01 1.00 0.03", "quadrupole_coupling_eQVzz/h_MHz": {"HSE06": 2.61, "DD-PBE0": 2.61, "r²SCAN": 2.44, "PBEsol": 2.44}, "η_in_HSE06": 0.87}, {"nucleus": "¹⁷O", "count": 1, "place_Å": "-1.00 1.85 -0.58", "from_the_nearest_atom_with_the_most_spin_Å": 1.74, "neighbours": "2 Si at 1.66 to 1.74 Å and 1 Hf at 2.35 Å", "spin_on_each_atom": {"HSE06": 0.053, "DD-PBE0": 0.052, "r²SCAN": 0.051, "PBEsol": 0.054}, "spin_in_its_sphere_in_HSE06": {"s": 0.009, "p": 0.036}, "isotropic_a_MHz": {"HSE06": -78.3, "DD-PBE0": -78.5, "r²SCAN": -79.0, "PBEsol": -76.8}, "core's_part_of_a_in_HSE06_MHz": 5.14, "axial_b_MHz": {"HSE06": -8.22, "DD-PBE0": -8.24, "r²SCAN": -8.1, "PBEsol": -7.95}, "principal_values_in_HSE06_MHz": [-94.7, -70.2, -69.9], "axis_of_b_in_HSE06": "-0.26 0.96 -0.08", "quadrupole_coupling_eQVzz/h_MHz": {"HSE06": -5.0, "DD-PBE0": -5.0, "r²SCAN": -4.82, "PBEsol": -4.66}, "η_in_HSE06": 0.63}, {"nucleus": "¹⁷O", "count": 1, "place_Å": "-2.90 -0.04 0.20", "from_the_nearest_atom_with_the_most_spin_Å": 1.7, "neighbours": "2 Si at 1.66 to 1.70 Å and 1 Hf at 2.30 Å", "spin_on_each_atom": {"HSE06": 0.043, "DD-PBE0": 0.043, "r²SCAN": 0.041, "PBEsol": 0.044}, "spin_in_its_sphere_in_HSE06": {"s": 0.006, "p": 0.032}, "isotropic_a_MHz": {"HSE06": -55.8, "DD-PBE0": -55.9, "r²SCAN": -55.8, "PBEsol": -55.4}, "core's_part_of_a_in_HSE06_MHz": 4.78, "axial_b_MHz": {"HSE06": -7.3, "DD-PBE0": -7.31, "r²SCAN": -7.13, "PBEsol": -7.1}, "principal_values_in_HSE06_MHz": [-70.4, -48.8, -48.2], "axis_of_b_in_HSE06": "0.98 -0.15 0.11", "quadrupole_coupling_eQVzz/h_MHz": {"HSE06": -4.99, "DD-PBE0": -5.0, "r²SCAN": -4.81, "PBEsol": -4.65}, "η_in_HSE06": 0.65}, {"nucleus": "¹⁷O", "count": 1, "place_Å": "-0.87 1.12 1.85", "from_the_nearest_atom_with_the_most_spin_Å": 2.49, "neighbours": "1 Si at 1.61 Å and 1 Hf at 2.04 Å", "spin_on_each_atom": {"HSE06": 0.042, "DD-PBE0": 0.042, "r²SCAN": 0.041, "PBEsol": 0.046}, "spin_in_its_sphere_in_HSE06": {"s": 0.003, "p": 0.026}, "isotropic_a_MHz": {"HSE06": -27.4, "DD-PBE0": -27.6, "r²SCAN": -30.6, "PBEsol": -25.3}, "core's_part_of_a_in_HSE06_MHz": 4.22, "axial_b_MHz": {"HSE06": -5.88, "DD-PBE0": -5.89, "r²SCAN": -5.88, "PBEsol": -5.97}, "principal_values_in_HSE06_MHz": [-39.2, -21.6, -21.5], "axis_of_b_in_HSE06": "-0.03 0.52 0.85", "quadrupole_coupling_eQVzz/h_MHz": {"HSE06": -3.28, "DD-PBE0": -3.29, "r²SCAN": -3.05, "PBEsol": -2.91}, "η_in_HSE06": 0.4}, {"nucleus": "¹⁷O", "count": 1, "place_Å": "-1.97 -0.08 -2.01", "from_the_nearest_atom_with_the_most_spin_Å": 1.75, "neighbours": "2 Si at 1.67 to 1.75 Å and 1 Hf at 2.25 Å", "spin_on_each_atom": {"HSE06": 0.033, "DD-PBE0": 0.033, "r²SCAN": 0.031, "PBEsol": 0.034}, "spin_in_its_sphere_in_HSE06": {"s": 0.002, "p": 0.026}, "isotropic_a_MHz": {"HSE06": -19.5, "DD-PBE0": -19.6, "r²SCAN": -19.8, "PBEsol": -18.3}, "core's_part_of_a_in_HSE06_MHz": 4.42, "axial_b_MHz": {"HSE06": -6.17, "DD-PBE0": -6.17, "r²SCAN": -5.94, "PBEsol": -5.9}, "principal_values_in_HSE06_MHz": [-31.8, -13.4, -13.2], "axis_of_b_in_HSE06": "0.57 -0.16 0.81", "quadrupole_coupling_eQVzz/h_MHz": {"HSE06": 4.5, "DD-PBE0": 4.5, "r²SCAN": 4.28, "PBEsol": 4.18}, "η_in_HSE06": 0.56}, {"nucleus": "¹⁷⁷Hf", "count": 1, "place_Å": "-4.20 -0.15 -1.69", "from_the_nearest_atom_with_the_most_spin_Å": 3.17, "neighbours": "8 O at 2.05 to 2.30 Å", "spin_on_each_atom": {"HSE06": 0.0, "DD-PBE0": 0.0, "r²SCAN": 0.0, "PBEsol": 0.001}, "spin_in_its_sphere_in_HSE06": {"d": -0.001}, "isotropic_a_MHz": {"HSE06": 1.98, "DD-PBE0": 1.93, "r²SCAN": 2.06, "PBEsol": 2.82}, "axial_b_MHz": {"HSE06": 0.18, "DD-PBE0": 0.17, "r²SCAN": 0.17, "PBEsol": 0.19}, "principal_values_in_HSE06_MHz": [2.34, 1.96, 1.65]}], "agreement_between_methods": {"about": "Each is against HSE06. The overlap is 1 − Σ|s − s′|/Σ(|s| + |s′|) over all atoms, and is 1 where their spins are the same. The counts and the mean are over the shells above that have a principal value of 5 MHz or more in HSE06, and the mean is of the changes' sizes, in the principal value whose axis lies nearest to that of HSE06's largest. DD-PBE0 has nearly HSE06's share of exact exchange in this host, so their agreement is little test.", "DD-PBE0": {"overlap_of_the_atoms'_spins": 1.0, "shells_with_the_same_sign_of_a": "7 of 7", "same_strongest_shell": true, "mean_change_in_the_largest_principal_value_percent": 0}, "r²SCAN": {"overlap_of_the_atoms'_spins": 0.99, "shells_with_the_same_sign_of_a": "7 of 7", "same_strongest_shell": true, "mean_change_in_the_largest_principal_value_percent": 4}, "PBEsol": {"overlap_of_the_atoms'_spins": 0.96, "shells_with_the_same_sign_of_a": "7 of 7", "same_strongest_shell": true, "mean_change_in_the_largest_principal_value_percent": 3}}, "host_crystal": {"space_group": "I4_1/amd", "primitive_cell_Å": ["3.2906 3.2906 2.9854", "-3.2906 -3.2906 2.9854", "3.2906 -3.2906 -2.9854"], "supercell_matrix": [[3, 1, 1], [-1, 0, 2], [-2, -3, -2]], "nearest_image_Å": 13.7}, "run_times": ["a rough start in PBEsol or PBEsol+U, an HSE06 relaxation, and the couplings in HSE06 and then in the three other methods, in VASP (180 atoms): 16,635 s on 16 vCPUs (AMD EPYC)."]}